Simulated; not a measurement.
{"fragment": "SiH3SiHSiH3", "formula": "Si3H7", "covered_by": "Cl*, 14 in the cell, or 8.8 a nm²", "face": "MnP-type RhSi(011)", "about": "Part of a network of reactions for the thermal atomic layer deposition of RhSi on itself. The slab was cut from the crystal at rev-vdW-DF2's lattice (a = 5.570, b = 3.107, c = 6.393 Å), and is 7.0 Å thick, with its lowest 50% of atoms held and Si outermost. In rev-vdW-DF2 it had the lowest surface energy of 38 endings of 9 low-index faces that aren't polar, each in its smallest cell, at chemical potentials midway between those of the film's equilibria with its two neighbouring solids. In rev-vdW-DF2's tests of this slab with Cl, CO and an adatom, a finer k-mesh than the energies' moved an energy of adsorption by up to 0.02 eV (1.2%), and more held layers by 0.05 eV (3.8%), where the percentages are of those energies' mean size. The film is taken to be this form of the crystal, though it may grow in another, or be amorphous.", "method": "Plane-wave PAW DFT in our DFT code. rev-vdW-DF2 made the structures and vibrations, from starts that learned potentials proposed, and r²SCAN+rVV10, optB88-vdW and RPBE are single points on those structures. optB88-vdW is close kin to rev-vdW-DF2, so their agreement shows little. RPBE has no dispersion, so it binds large fragments too weakly, to the slab and to each other. A star marks what is adsorbed. Energies are electronic, with no zero-point energy unless they say so. PET-MAD ran with D3 dispersion. The slab is Rh48Si48, with its lowest 48 atoms held, in a cell of 1.58 nm² by 25 Å, with a dipole correction. Its k-mesh is 2×2 shifted for structures and 2×2 shifted for energies, which are extrapolated from a Gaussian smearing of 0.2 eV. Each energy had a search for lower electronic states. rev-vdW-DF2's also tested for a magnet, and the other methods have spin only where it found one. In a bond or a structure the slab's atoms are marked (s) and the layer's (l), and z is from the slab's highest atom under the layer alone. Atoms count as bonded within 1.22 times the sum of their covalent radii plus 0.1 Å, and hollows of different stacking aren't told apart. Wavenumbers are with the slab held still, so by the reduced mass the stretch of a bond to one of its atoms is too low, by up to about half where that atom is much the lighter. The layer is held still too, so the stretch of a heavy atom's bond to one of its light atoms can be several times too low. The layer's copies are spectators, and whatever the equation names is added to them. Every structure has that same count, which stay whole on the slab but are arranged anew, and its energy is taken against the layer alone, as its own search arranged it, which needn't be the lowest way. What is added can squeeze the spectators into the rest of a small cell, which can cost more than on a wide face at this coverage. Only a metal atom that is added, bare or in a complex, may bond to spectators, and not if one of its ligands is their like. Any other bond to one counts as another species, and so as another step. Whether such a layer would form, or last at a process's temperature, isn't tested here.", "the_layer_alone_in_rev-vdW-DF2": {"copies_by_their_bonds": {"Cl to 1 Si": 8, "Cl to 2 Rh": 6}}, "known_errors": ["Against 9 binding energies of H, O and small molecules on Ru, Rh and Ir, derived from measurements, the mean absolute error was 0.33 eV (29% of the mean size) in rev-vdW-DF2, 0.49 (43%) in r²SCAN+rVV10, 0.33 (29%) in optB88-vdW and 0.29 (25%) in RPBE. In rev-vdW-DF2, all of them were too strong. RPBE's error is mostly that of NH₃ and two alkanes, which it binds too weakly or not at all. In rev-vdW-DF2, 7 differences between them of over 0.2 eV (0.61 on average) were 25% off, and 100% had the right sign. So rev-vdW-DF2 missed our pass mark (0.2 eV and 25%, with differences under 50% off and 85% right in sign). Trends between faces are barely tested. No measured case had a halogen, a precursor or a large ligand, or was on Mo or a compound.", "That check is of clean faces. Among spectators only two values were checked, water's binding among O on Ru and CO's barrier to burning among O on Rh (with 0.44 of a layer, against the measured 0.5), and the mean absolute error was 0.18 eV (20% of the mean size) in rev-vdW-DF2, 0.33 (37%) in r²SCAN+rVV10, 0.18 (21%) in optB88-vdW and 0.27 (30%) in RPBE. These are too few for a pass.", "A lower arrangement may exist. A fragment that is no step's reactant has seldom had such a start.", "Of 161 random states and tops on covered faces, a search twice as long from another seed found one lower by over 0.1 eV for 29 (18%), by 1.12 eV at most, and only a higher one for 25. It found one for 1 of the 2 that had none.", "In 14 random cases with no spin in the narrower cells, VASP's r²SCAN+rVV10 gave the saddles' heights over their two ends within 0.008 eV of this program's on average (1.0% of their mean size), and 0.04 eV at worst."], "search": "The learned potential PET-MAD relaxed 64 starts, and then 32 changes to the lowest. One more had DFT's state on the clean face, held while the spectators settled. Some were set aside, as it bonded to a spectator (23 starts); it broke up (4 starts); a spectator rose out of contact with the slab (2 starts); one of the slab's atoms left its site (2 starts). Another learned potential relaxed the lowest again. DFT relaxed 3 of the proposed structures.", "reaction": "3 SiH4(g) → SiH3SiHSiH3* + 2.5 H2(g)", "its_energy_eV": {"covered": {"rev-vdW-DF2": -1.62, "r²SCAN+rVV10": -1.76, "optB88-vdW": -1.21, "RPBE": 0.52, "range": "2.28 eV, 178% of their mean size (0.55 eV without RPBE)", "signs": "differ, but only by RPBE's"}}, "in_rev-vdW-DF2": {"bonded": "Si to 2 Rh and 1 Si (×2); H to 1 Rh (×3)", "bonded_on_the_clean_face": "Si to 1 Rh and 1 Si (×2); H to 1 Rh; Si to 2 Rh and 1 Si; H to 1 Si", "bonds_to_the_slab_Å": {"Si5–Rh(s)": [2.41, 2.53], "Si5–Si(s)": [2.79], "H6–Rh(s)": [1.68], "Si7–Rh(s)": [2.4, 2.54], "Si7–Si(s)": [2.9], "H8–Rh(s)": [1.63], "H10–Rh(s)": [1.69]}, "own_bonds_Å": {"Si1–H2": 1.48, "Si1–H3": 1.49, "Si1–H4": 1.49, "Si1–Si5": 2.38, "Si5–H6": 1.7, "Si5–Si7": 2.38, "Si7–H8": 1.78, "Si7–H9": 1.5, "Si7–H10": 1.78}, "bader_charge_e": 0.75, "bader_charges_e": {"Si1": 2.17, "Si5": 0.6, "Si7": 1.36}, "work_function_eV": {"the_layer_alone": 6.07, "with_it": 5.67}, "wavenumbers_cm-1": "104 117 160 184 192 219 245 256 401 431 442 469 500 510 521 554 618 820 900 913 929 988 1134 1602 1676 1787 2115 2155 2188 2209", "to_the_nearest_spectators_Å": ["H8–Cl(l) 2.52", "H10–Cl(l) 2.66", "H10–Cl(l) 2.91"]}, "doubts": ["Some of these results are doubtful; see the notes after them."], "notes_on_the_results": {"doubts": ["In rev-vdW-DF2 1 of 3 starts of SiH3SiHSiH3* didn't stay as they were. The lowest of those became SiH3SiHSiH2* + H*, 2.71 eV above the given state, which may be short-lived."]}, "run_times": ["a search for a fragment's layers with the learned potential PET-MAD (116 atoms): 2,883 s on 16 vCPUs (AMD EPYC).", "anneals by molecular dynamics, and relaxations with a learned potential, and not DFT (110 atoms): 41 s on one shared H100.", "relaxations with a learned potential, and not DFT, 2 runs (110 to 120 atoms): 1 s each on one shared H100.", "rev-vdW-DF2 relaxation of a slab in our DFT code, 8 runs (110 to 120 atoms): 100 to 446 s each on 16 vCPUs (AMD EPYC, Intel Xeon).", "rev-vdW-DF2 single point on a slab in our DFT code, with a search for lower electronic states, 4 runs (110 to 120 atoms): 44 to 315 s each on 16 vCPUs (AMD EPYC, Intel Xeon).", "a search for a fragment's poses with the learned potential PET-MAD (106 atoms): 403 s on 16 vCPUs (AMD EPYC).", "a search for a fragment's poses among spectators with the learned potential PET-MAD (120 atoms): 471 s on 16 vCPUs (AMD EPYC).", "a search for spectators' places around a held fragment with the learned potential PET-MAD (120 atoms): 328 s on 16 vCPUs (Intel Xeon).", "r²SCAN+rVV10 single point on a slab in our DFT code, with a search for lower electronic states, 2 runs (110 to 120 atoms): 210 to 350 s each on 16 vCPUs (AMD EPYC, Intel Xeon).", "optB88-vdW single point on a slab in our DFT code, with a search for lower electronic states, 2 runs (110 to 120 atoms): 55 to 144 s each on 16 vCPUs (Intel Xeon).", "RPBE single point on a slab in our DFT code, with a search for lower electronic states, 2 runs (110 to 120 atoms): 30 to 61 s each on 16 vCPUs (AMD EPYC, Intel Xeon).", "rev-vdW-DF2 force constants of an adsorbate by finite differences in our DFT code, 2 runs (120 atoms): 520 to 1,853 s each on 16 vCPUs (AMD EPYC, Intel Xeon)."]}